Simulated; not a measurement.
{"formula": "Ba2EuNpO6", "space_group": "P-1", "property": "plasma frequency and Fermi velocity", "method": {"name": "r²SCAN+U (U = 1 eV on Np)", "program": "The DFT code and BoltzTraP2 26.3.1", "known_error": "In our tests on 28 metals, its plasma frequencies missed the measured ones by 13% in the median and were mostly too high, most of all in the magnets Fe and FeSn, at 1.7 and 2.6 times the measured."}, "notes": ["BoltzTraP2 interpolated the bands from 848 irreducible k-points. The sums over the Fermi surface are at 300 K, without spin–orbit coupling. The plasma frequency is Drude's, unscreened. All electrons are taken to have one mean free path λ, which isn't calculated. Correlations that make electrons heavier are left out.", "In reality an actinide's 5f bands are much changed by spin–orbit coupling and by correlation, which are left out, so these figures are only a rough guide wherever those bands reach the Fermi level.", "These figures depend on the U, and this method can leave a real Mott insulator metallic.", "These are the figures of the magnetic order that is given, and can change much with that order.", "The remaining notes are on the crystal's structure and ground state.", "r²SCAN can make the volume of a compound of divalent Eu 5% too small. It also binds trivalent Eu too weakly, by about 0.6 eV for each Eu atom beyond its usual error, in our test against measurement.", "The ground state's moments on neptunium are the spins alone, without the orbital moments that spin–orbit coupling brings. The real moments on neptunium, and their order, may be quite different, or they may vanish.", "r²SCAN+U can choose the wrong magnetic order, or give one to a crystal that really has none.", "With a U, an order of the f orbitals can distort a crystal far more than it really does."], "caution": "Some of these results are doubtful; see the notes after them.", "structure": {"cell": {"a": 6.201, "b": 6.226, "c": 8.763, "alpha": 90.4, "beta": 90.12, "gamma": 90.03}, "sites": [["Ba", "2i", 0.0226, 0.5034, 0.2537], ["Ba", "2i", 0.4747, 0.0067, 0.7461], ["Eu", "1a", 0, 0, 0], ["Eu", "1h", 0.5, 0.5, 0.5], ["Np", "1b", 0, 0, 0.5], ["Np", "1e", 0.5, 0.5, 0], ["O", "2i", 0.0239, 0.9201, 0.7398], ["O", "2i", 0.204, 0.2727, 0.5361], ["O", "2i", 0.2407, 0.295, 0.9571], ["O", "2i", 0.2739, 0.7961, 0.457], ["O", "2i", 0.2927, 0.7555, 0.0404], ["O", "2i", 0.4853, 0.4246, 0.231]], "relaxed_in": "r²SCAN+U (U = 1 eV on Np)", "starting_structure": "a guess, made by putting other elements into another crystal's structure, and relaxing or resizing it with learned potentials"}, "values": {"plasma_frequency_eV": 0.3, "rms_fermi_velocity_1e5_m_per_s": 0.27, "resistivity_times_mean_free_path_1e-16_ohm_m2": 158, "lowest_plasma_frequency_eV": 0.13, "highest_plasma_frequency_eV": 0.38, "resistivity_times_mean_free_path_along_best_axis_1e-16_ohm_m2": 99.4, "resistivity_times_mean_free_path_along_worst_axis_1e-16_ohm_m2": 624, "spin_polarisation_of_current_percent": 34}, "ground_state": {"method": "r²SCAN+U", "program": "dft", "energy_above_hull_meV_per_atom": 0, "magnetic_order": "ferrimagnetic", "kind_of_order_is_decided_in_this_method": false}, "notes_on_the_results": {"notes": ["The plasma frequency is 0.38 eV at 14° from [110], 0.33 at 14° from [1−10] and 0.13 along c, with a root mean square of 0.30.", "The resistivity times λ is 99.4 × 10⁻¹⁶ Ω m² at 7° from [110], 137 at 7° from [1−10] and 624 along c, with a harmonic mean of 158.", "The mean plasma frequency is 0.25 eV for the majority spin and 0.17 eV for the minority spin, which add in squares. In these sums the two spins have 0.36 and 0.44 states per eV and atom, with root-mean-square velocities of 0.33 and 0.21 × 10⁵ m/s. With one relaxation time, the current's spin polarisation is 34%, in favour of the majority spin.", "A plasma frequency under 0.2 eV may be mostly the k-mesh's noise.", "r²SCAN+U puts europium's filled 4f states too high, so the real crystal may be a semiconductor, with no Fermi surface.", "The remaining notes are on the crystal's structure and ground state.", "The crystal's relaxation began in space group P2_1/c with 20 atoms in the primitive cell, and didn't keep that symmetry.", "One structure of this formula that might lie lower, Ba₂EuNpO₆ (structure by analogy, space group P2_1/c, with 20 atoms in its primitive cell), went uncalculated, so the energy above the hull may be too low.", "Its Eu has a moment of about 6 μB, which marks it as trivalent, or nearly so. The real trivalent ion has no moment in its ground state, since its orbital moment, which is left out here, cancels its spin. r²SCAN+U also puts its one empty majority-spin 4f level at or just above the Fermi level, which closes any real gap or makes it far too narrow.", "The magnetic order is undecided, since the lowest states are too close to rank with confidence.", "r²SCAN puts europium's filled 4f states too high, which often closes a gap, and then makes its magnetic order unreliable. In that functional the crystal's electrons nearly fill whole bands, so the real one may well be a semiconductor."]}, "run_times": {"this_property": ["r²SCAN+U single point with band energies, 6 runs (20 atoms, 256 k-points, spin-polarised): from 5.6 min (bands at 110 k-points) to 17 min (bands at 424 k-points) on 16 vCPUs (Intel Xeon), summing to 56 min.", "BoltzTraP2, band interpolation and Boltzmann transport, 3 runs (20 atoms, 4 bands): from 3 s (110 irreducible k-points) to 4 s (848 irreducible k-points) on 4 vCPUs (AMD EPYC), summing to 10 s.", "Together these used 15 vCPU-hours."]}}